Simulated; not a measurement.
{"series": "Capture at the levels of La_Hf–Y_Hf in Hf₀.₅Zr₀.₅O₂ in hafnia's polar orthorhombic form, with Hf and Zr in alternate (001) planes", "what_changes": "the charge", "about": "These values are gathered from the members' own records, and the series may have further members that aren't given here. A pair of members is compared in the methods that have both. The methods disagree on it if two put it in opposite orders, each by more than any stated margin, and it's otherwise too close to tell if one is within that margin. Signs are counted likewise. A percentage is null where the mean size is within the margin. Agreement between methods doesn't show that they're right.", "quantities": [{"quantity": "the level above the valence band, in eV", "methods_and_checks": ["DFT, in supercells of 120 to 224 sites, with the screened hybrid HSE06, r²SCAN with 1/ε∞ of exact exchange (DD-r²SCAN), the middle-range hybrid HISS and plain r²SCAN. Each has its own band edges and its own curves, along the line between the two charges' minima. A small v is a vacancy. HSE06's levels passed their lab check, missing 55 measured ones, mostly in Si, Ge and GaN, by 0.13 eV on average (10% of the gap), while HISS's and r²SCAN's failed it. HSE06's differences within a host missed by 0.14 eV, nearly their own mean size, its only three in oxides were about 0.4 eV too shallow, and no gate oxide or silicon nitride was checked."], "members": [{"member": "(+2/+1)", "note": "Its own record has further notes. It's outside the gap in r²SCAN. The search for starts, in HSE06 or r²SCAN, met a state well under its own lowest La_Hf–Y_Hf(+2), at this charge or another, in which the host had rearranged further or another defect had formed. That state wasn't taken as a start. The search for starts, in HSE06 or r²SCAN, met a state well under its own lowest La_Hf–Y_Hf(+1), at this charge or another, in which the host had rearranged further or another defect had formed. That state wasn't taken as a start.", "HSE06": 0.48, "DD-r²SCAN": 0.86, "HISS": 0.94, "r²SCAN": -0.11}, {"member": "(+1/0)", "note": "Its own record has further notes. The search for starts, in HSE06 or r²SCAN, met a state well under its own lowest La_Hf–Y_Hf(+1), at this charge or another, in which the host had rearranged further or another defect had formed. That state wasn't taken as a start.", "HSE06": 0.63, "DD-r²SCAN": 0.98, "HISS": 1.07, "r²SCAN": 0.01}, {"member": "(0/-1)", "note": "-1 is never the stable charge. Its own record has further notes.", "HSE06": 1.41, "DD-r²SCAN": 1.61}, {"member": "(-1/-2)", "note": "-1 is never the stable charge. Its own record has further notes.", "HSE06": 0.98, "DD-r²SCAN": 1.34, "HISS": 1.42, "r²SCAN": 0.37}]}, {"quantity": "the mean of the two charges' relaxation energies, in eV", "methods_and_checks": ["DFT, in supercells of 120 to 224 sites, with the screened hybrid HSE06, r²SCAN with 1/ε∞ of exact exchange (DD-r²SCAN), the middle-range hybrid HISS and plain r²SCAN. Each has its own band edges and its own curves, along the line between the two charges' minima. A small v is a vacancy. These missed their lab check: 20 in HSE06, mostly in GaN, were too large by 0.17 eV on average (53% of their mean), as an offset and not a factor, though changes within a host were good to 28%."], "members": [{"member": "(+2/+1)", "note": "Its own record has further notes. HSE06's, DD-r²SCAN's, HISS's and r²SCAN's rest on an extended curve.", "HSE06": 1.27, "DD-r²SCAN": 1.26}, {"member": "(+1/0)", "note": "Its own record has further notes. HSE06's, DD-r²SCAN's and r²SCAN's rest on an extended curve.", "HSE06": 1.3, "DD-r²SCAN": 1.33, "HISS": 1.42}, {"member": "(0/-1)", "note": "-1 is never the stable charge. Its own record has further notes. In r²SCAN the relaxation energy of La_Hf–Y_Hf(0) is from a calculated point that the curves leave out, where the carrier has partly spread.", "HSE06": 3.14, "DD-r²SCAN": 3.23, "HISS": 3.7}, {"member": "(-1/-2)", "note": "-1 is never the stable charge. Its own record has further notes. HSE06's, DD-r²SCAN's and r²SCAN's rest on an extended curve.", "HSE06": 1.34, "DD-r²SCAN": 1.4, "HISS": 1.51, "r²SCAN": 0.99}]}, {"quantity": "the classical barrier to capturing an electron, in eV, where the level is in the gap and the curves give one under 2.5", "methods_and_checks": ["DFT, in supercells of 120 to 224 sites, with the screened hybrid HSE06, r²SCAN with 1/ε∞ of exact exchange (DD-r²SCAN), the middle-range hybrid HISS and plain r²SCAN. Each has its own band edges and its own curves, along the line between the two charges' minima. A small v is a vacancy. These missed their lab check: half of 16 in HSE06 were 0.12 to 2.3 eV where the measured activation energy is under 0.09, so a high one doesn't show that the real capture is slow."], "members": [{"member": "(+2/+1)", "note": "Its own record has further notes. HSE06's rests on an extended curve."}, {"member": "(+1/0)", "note": "Its own record has further notes."}, {"member": "(0/-1)", "note": "-1 is never the stable charge. Its own record has further notes. DD-r²SCAN's and r²SCAN's rest on an extended curve.", "HSE06": 0.0, "DD-r²SCAN": 0.02, "r²SCAN": 0.01}, {"member": "(-1/-2)", "note": "-1 is never the stable charge. Its own record has further notes."}]}, {"quantity": "the classical barrier to capturing a hole, in eV, where the level is in the gap and the curves give one under 2.5", "methods_and_checks": ["DFT, in supercells of 120 to 224 sites, with the screened hybrid HSE06, r²SCAN with 1/ε∞ of exact exchange (DD-r²SCAN), the middle-range hybrid HISS and plain r²SCAN. Each has its own band edges and its own curves, along the line between the two charges' minima. A small v is a vacancy. These missed their lab check: half of 16 in HSE06 were 0.12 to 2.3 eV where the measured activation energy is under 0.09, so a high one doesn't show that the real capture is slow."], "members": [{"member": "(+2/+1)", "note": "Its own record has further notes. HSE06's, DD-r²SCAN's and HISS's rest on an extended curve.", "DD-r²SCAN": 0.02, "HISS": 0.03}, {"member": "(+1/0)", "note": "Its own record has further notes. HSE06's, DD-r²SCAN's and r²SCAN's rest on an extended curve.", "HSE06": 0.06, "DD-r²SCAN": 0.01, "HISS": 0.02}, {"member": "(0/-1)", "note": "-1 is never the stable charge. Its own record has further notes."}, {"member": "(-1/-2)", "note": "-1 is never the stable charge. Its own record has further notes. HSE06's, DD-r²SCAN's, HISS's and r²SCAN's rest on an extended curve.", "HSE06": 0.0, "DD-r²SCAN": 0.0, "HISS": 0.0, "r²SCAN": 0.06}]}]}